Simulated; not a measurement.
{"formula": "BaVSeS2", "space_group": "Amm2", "property": "plasma frequency and Fermi velocity", "method": {"name": "r²SCAN", "program": "The DFT code and BoltzTraP2 26.3.1", "known_error": "In our tests on 28 metals, its plasma frequencies missed the measured ones by 13% in the median and were mostly too high, most of all in the magnets Fe and FeSn, at 1.7 and 2.6 times the measured."}, "notes": ["BoltzTraP2 interpolated the bands from 400 irreducible k-points. The sums over the Fermi surface are at 300 K, without spin–orbit coupling. The plasma frequency is Drude's, unscreened. All electrons are taken to have one mean free path λ, which isn't calculated. Correlations that make electrons heavier are left out.", "These are the figures of the magnetic order that is given, and can change much with that order.", "The remaining notes are on the crystal's structure and ground state.", "Without a U, r²SCAN can turn an insulating sulfide or selenide with moments into a metal, as r²SCAN did GaV₄S₈ in our tests, though most such metals had no gap in HSE06 either.", "r²SCAN can give a metal moments that are too large, or that the real one lacks, and can choose the wrong order."], "values": {"plasma_frequency_eV": 1.5, "rms_fermi_velocity_1e5_m_per_s": 2.15, "resistivity_times_mean_free_path_1e-16_ohm_m2": 52.0, "lowest_plasma_frequency_eV": 0.6, "highest_plasma_frequency_eV": 2.17, "resistivity_times_mean_free_path_along_best_axis_1e-16_ohm_m2": 24.9, "resistivity_times_mean_free_path_along_worst_axis_1e-16_ohm_m2": 242, "spin_polarisation_of_current_percent": 84}, "structure": {"cell": {"a": 5.875, "b": 6.757, "c": 11.827}, "sites": [["Ba", "2a", 0, 0, 0], ["Ba", "2b", 0.5, 0, 0.3307], ["V", "4c", 0.2562, 0, 0.6569], ["Se", "4d", 0, 0.2453, 0.2523], ["S", "2a", 0, 0, 0.5066], ["S", "2b", 0.5, 0, 0.8187], ["S", "4e", 0.5, 0.2432, 0.5788]], "relaxed_in": "r²SCAN", "starting_structure": "a calculated one from the Materials Project"}, "ground_state": {"method": "r²SCAN", "program": "dft", "energy_above_hull_meV_per_atom": 54, "magnetic_order": "ferromagnetic"}, "notes_on_the_results": {"notes": ["The plasma frequency is 2.17 eV along a, 1.30 along b and 0.60 along c, with a root mean square of 1.50.", "The resistivity times λ is 24.9 × 10⁻¹⁶ Ω m² along a, 74.3 along b and 242 along c, with a harmonic mean of 52.0.", "The mean plasma frequency is 1.44 eV for the majority spin and 0.42 eV for the minority spin, which add in squares. In these sums the two spins have 0.41 and 0.03 states per eV and atom, with root-mean-square velocities of 2.13 and 2.47 × 10⁵ m/s. With one relaxation time, the current's spin polarisation is 84%, in favour of the majority spin."]}, "run_times": {"this_property": ["r²SCAN single point with band energies, 5 runs (10 atoms, 512 k-points, spin-polarised): from 34 s (bands at 68 k-points) to 78 s (bands at 320 k-points) on 16 vCPUs (AMD EPYC), summing to 4.8 min.", "BoltzTraP2, band interpolation and Boltzmann transport, 3 runs (10 atoms, 12 bands): from 3 s (68 irreducible k-points) to 4 s (400 irreducible k-points) on 4 vCPUs (Intel Xeon), summing to 11 s.", "Together these used 78 vCPU-minutes."]}}